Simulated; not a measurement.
{"formula": "YNiSb", "space_group": "P6_3mc", "property": "plasma frequency and Fermi velocity", "method": {"name": "r²SCAN", "program": "The DFT code and BoltzTraP2 26.3.1", "known_error": "In our tests on 28 metals, its plasma frequencies missed the measured ones by 13% in the median and were mostly too high, most of all in the magnets Fe and FeSn, at 1.7 and 2.6 times the measured."}, "notes": ["BoltzTraP2 interpolated the bands from 910 irreducible k-points. The sums over the Fermi surface are at 300 K, without spin–orbit coupling. The plasma frequency is Drude's, unscreened. All electrons are taken to have one mean free path λ, which isn't calculated. Correlations that make electrons heavier are left out."], "caution": "Some of these results are doubtful; see the notes after them.", "structure": {"cell": {"a": 4.39, "c": 7.351}, "sites": [["Y", "2a", 0, 0, 0], ["Ni", "2b", "1/3", "2/3", 0.1624], ["Sb", "2b", "1/3", "2/3", 0.762]], "relaxed_in": "r²SCAN", "starting_structure": "a calculated one from the Open Quantum Materials Database"}, "values": {"plasma_frequency_eV": 1.28, "rms_fermi_velocity_1e5_m_per_s": 3.52, "resistivity_times_mean_free_path_1e-16_ohm_m2": 131, "lowest_plasma_frequency_eV": 1.02, "highest_plasma_frequency_eV": 1.4, "resistivity_times_mean_free_path_along_best_axis_1e-16_ohm_m2": 128, "resistivity_times_mean_free_path_along_worst_axis_1e-16_ohm_m2": 140}, "ground_state": {"method": "r²SCAN", "program": "dft", "energy_above_hull_meV_per_atom": 72, "magnetic_order": "none"}, "notes_on_the_results": {"notes": ["The plasma frequency is 1.40 eV in the ab plane and 1.02 along c, with a root mean square of 1.28. On their own k-mesh, these sums have 0.10 states per eV and atom at the Fermi level.", "The resistivity times λ is 128 × 10⁻¹⁶ Ω m² in the ab plane and 140 along c, with a harmonic mean of 131.", "In this method it has few carriers, whose number rests on a slight overlap of the bands, so these figures are only rough.", "The remaining notes are on the crystal's structure and ground state.", "The crystal lies 72 meV per atom above another structure of this formula, a measured one (COD 1523479) in space group F-43m."]}, "run_times": {"this_property": ["r²SCAN single point with band energies, 2 runs (6 atoms, 486 k-points): 31 s (bands at 64 k-points) and 39 s (bands at 135 k-points) on 4 vCPUs (Intel Xeon).", "r²SCAN single point with band energies, 5 runs (6 atoms, 486 k-points): from 6 s (bands at 336 k-points) to 11 s (bands at 910 k-points) on 16 vCPUs (AMD EPYC), summing to 39 s.", "BoltzTraP2, band interpolation and Boltzmann transport, 4 runs (6 atoms, 4 bands): from 2 s (64 irreducible k-points) to 7 s (910 irreducible k-points) on 4 vCPUs (Intel Xeon), summing to 14 s.", "Together these used 16 vCPU-minutes."]}}